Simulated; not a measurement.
{"formula": "IrSbS", "space_group": "P2_13", "property": "relaxed structure and formation energy", "method": {"name": "r²SCAN", "program": "our DFT code", "known_error": "On compounds other than oxides and halides in our tests, it missed measured formation enthalpies by 0.06 eV per atom and volumes by 1.6% on average. Its competing phases and elements may have used any of our builds. Put on one zero, their energies agreed within 0.13 meV per atom in nine of ten, but about one magnetic run in fifty ended in another state."}, "notes": ["A learned potential took the relaxation's first steps, and DFT finished it. No distortion of lower symmetry was looked for, except any that an order of spins or orbitals brings, so the crystal may be unstable against one.", "The values with spin–orbit coupling rest on a further run, with no atom moved. All the others leave it out. In our tests on six compounds, our DFT code and VASP differed by 0.01 eV per atom on average in the coupling's effect on the formation energy.", "The hull is built from a list of measured and predicted phases of these elements, in the same method. Most of those were relaxed by a learned potential and then loosely by DFT, which in a few left the potential's cell as it was.", "In our tests the cohesive energies of 22 transition metals missed by 0.4 eV per atom on average, and a compound carries its elements' errors in proportion.", "The formation energy is relative to fcc Ir, rhombohedral Sb and orthorhombic S₈.", "The gap in r²SCAN is typically 20 to 30% too narrow, by our tests.", "With spin–orbit coupling a gap in r²SCAN is usually too narrow, so it needn't be nearer the real one than the gap without."], "values": {"formation_energy_eV_per_atom": -0.588, "energy_above_hull_meV_per_atom": 0, "cohesive_energy_eV_per_atom": 4.8, "band_gap_eV": 1.72, "gap_is_direct": false, "least_direct_gap_eV": 1.86, "density_g_per_cm3": 10.26, "volume_Å3_per_atom": 18.66, "magnetic_order": "none", "formation_energy_with_spin_orbit_eV_per_atom": -0.575, "band_gap_with_spin_orbit_eV": 1.59, "least_direct_gap_with_spin_orbit_eV": 1.73, "dimensions_of_bonding": 3, "is_polar": false, "nearest_neighbours_Å": {"Ir–S": 2.47, "Sb–S": 2.51}, "neighbours": {"Ir": "3 S at 2.47 Å and 3 Sb at 2.59 Å", "Sb": "1 S at 2.51 Å and 3 Ir at 2.59 Å [6 more S at 3.40 to 3.46 Å]", "S": "3 Ir at 2.47 Å and 1 Sb at 2.51 Å"}, "shortest_distances_of_other_pairs_Å": {"Sb–Sb": 3.72}, "lowest_mixture_of_other_formulas": [{"formula": "IrS2", "space_group": "Pnma", "share_of_atoms": 0.5, "formation_energy_eV_per_atom": -0.52, "structure_is_from": "the Materials Project"}, {"formula": "IrSb2", "space_group": "P2_1/c", "share_of_atoms": 0.5, "formation_energy_eV_per_atom": -0.434, "structure_is_from": "the Materials Project"}], "energy_above_that_mixture_meV_per_atom": -110}, "measured": ["Measured: density 10.5 g/cm³ (tolovkite, calculated from X-ray cell).", "Measured: density 10.45 g/cm³ (pyrite type, 298 K, ordered, X-ray density).", "Measured on SbIrS (Pca21): volume 18.23 Å³/atom (diffraction)."], "structure": {"cell": {"a": 6.073}, "sites": [["Ir", "4a", 0.0119, 0.0119, 0.0119], ["Sb", "4a", 0.3779, 0.3779, 0.3779], ["S", "4a", 0.6164, 0.6164, 0.6164]], "relaxed_in": "r²SCAN", "before_relaxation": {"source": "a calculated one from the Materials Project", "space_group": "P2_13", "cell": {"a": 6.074}, "sites": [["Ir", "4a", 0.0117, 0.0117, 0.0117], ["Sb", "4a", 0.3778, 0.3778, 0.3778], ["S", "4a", 0.6166, 0.6166, 0.6166]]}}, "notes_on_the_results": {"notes": ["Through its 3 S, Ir shares corners with 6 Ir (Ir–S–Ir 116°). That count leaves out Sb.", "Another structure of this formula, one from the Materials Project in space group Pca2_1, lies 2 meV per atom above the crystal, which counts as a tie, and has nearly the same volume.", "The relaxed crystal is itself among the listed phases, one from the Materials Project, and the Materials Project or the COD lists a sample in its space group.", "No moments survive from a start with parallel spins.", "The band gap is indirect, from a point near k = (0.4, 0, 0.33) to a point near k = (0.2, 0.2, 0). At their nearest, the two edges' k-points lie 0.25 Å⁻¹ apart. The least direct gap lies at a point near k = (0.33, 0, 0.3). Here k is in the reciprocal axes of the conventional cell."]}, "run_times": {"relaxation_and_ground_state": ["Our DFT code, r²SCAN single point, 3 runs (12 atoms): from 5 s (32 k-points) to 14 s (250 k-points) on 4 vCPUs (AMD EPYC), summing to 32 s.", "Our DFT code, r²SCAN relaxation (12 atoms, 54 k-points, 5 steps): 13 s on 4 vCPUs (AMD EPYC).", "Our DFT code, r²SCAN single point with band energies, 5 runs (12 atoms, 54 k-points): from 8 s (bands at 10 k-points) to 16 s (bands at 42 k-points) on 4 vCPUs (AMD EPYC), summing to 58 s.", "Our DFT code, r²SCAN+SOC single point with band energies, 3 runs (12 atoms, 32 k-points): from 8 s (bands at 11 k-points) to 10 s (with a search for the band edges over many further k-points) on 16 vCPUs (AMD EPYC), summing to 27 s.", "Together these used 14 vCPU-minutes."]}}